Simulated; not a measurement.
{"formula": "Sr6InCr(BO3)6", "space_group": "R-3", "property": "band gap", "method": {"name": "HSE06, without phonons or spin–orbit coupling", "program": "dft", "known_error": "In our tests on 44 magnetic insulators of 3d metals, HSE06 missed the measured gap, mostly an edge of absorption, by 0.7 eV on average, and was usually too wide."}, "notes": ["The least direct gap is taken within one spin.", "Excitations within a partly filled d shell can absorb light far below this gap.", "HSE06 with spin–orbit coupling isn't set up here for magnets.", "Spin–orbit coupling, which is left out, may change this gap.", "Coordinates of k are in the reciprocal axes of the conventional cell.", "The remaining notes are on the crystal's structure and ground state.", "r²SCAN+U can choose the wrong magnetic order, or give one to a crystal that really has none."], "caution": "The crystal's structure or ground state is in some doubt; see the notes after the results.", "structure": {"cell": {"a": 12.094, "c": 9.094}, "sites": [["Sr", "18f", 0.0408, 0.472, 0.3051], ["In", "3a", 0, 0, 0], ["Cr", "3b", 0, 0, 0.5], ["B", "18f", 0.0562, 0.1893, 0.2378], ["O", "18f", 0.0092, 0.2638, 0.1877], ["O", "18f", 0.0287, 0.8738, 0.1464], ["O", "18f", 0.0453, 0.1575, 0.3855]], "relaxed_in": "r²SCAN+U (U = 1 eV on Cr)", "starting_structure": "a calculated one from the Materials Cloud three-dimensional crystals database, as copied in the data set Massive Atomic Diversity"}, "values": {"band_gap_eV": 5.43, "gap_type": "indirect, but nearly direct", "valence_top_at": "Γ", "conduction_bottom_at": "zone-boundary point k = (0.5, 0, 0.5)", "least_direct_gap_eV": 5.46, "least_direct_gap_at": "Γ", "band_gap_with_spin_orbit_eV": null, "sizes_of_the_largest_moments_within_atomic_spheres_μB": {"Cr": 2.47}}, "ground_state": {"method": "r²SCAN+U", "program": "dft", "energy_above_hull_meV_per_atom": 0, "band_gap_eV": 3.89, "magnetic_order": "ferromagnetic", "kind_of_order_is_decided_in_this_method": false}, "notes_on_the_results": {"notes": ["Both edges belong to the majority spin.", "The remaining notes are on the crystal's structure and ground state.", "The magnetic order is undecided, since the lowest states are too close to rank with confidence. The spins lie 7.6 Å or more apart and hardly couple, so they would be paramagnetic at all but the lowest temperatures."]}, "run_times": {"this_property": ["HSE06 single point with band energies (32 atoms, 3×3×3 k-mesh, bands at 2 k-points, spin-polarised): 2.8 min on 16 vCPUs (AMD EPYC)."]}}